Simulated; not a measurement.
{"formula": "Cu3In2GaSe6", "space_group": "C2", "property": "point defect", "of": {"defect": "Mg on In's site", "site": ["In", "2a", 0, 0.501, 0]}, "method": {"name": "r²SCAN supercell at one k-point, searched from several starting structures in PBEsol, corrected for its size, and set against HSE06's band edges", "program": "VASP 6.6.1, with our DFT code for the band edges and the permittivity, and pydefect 0.10.1 for the correction", "known_error": "Twenty-four acceptors' levels were 0.26 eV from measured ones on average, and mostly too deep; formation energies were 0.5 eV off for Schottky and Frenkel pairs, nearly all in halides, and a like calculation of neutral oxygen vacancies was 0.8 eV off."}, "notes": ["Only the nearest neighbours are listed, so longer bonds may be left out.", "The remaining notes are on the crystal's structure and ground state.", "r²SCAN puts Cu's and Ag's filled d levels too high, so such a compound's gap is typically 0.6 to 1.1 eV too narrow, and can close."], "caution": "Some of these results are doubtful; see the notes after them.", "structure": {"cell": {"a": 8.107, "b": 11.491, "c": 12.828, "beta": 108.41}, "sites": [["Cu", "2a", 0, 0, 0], ["Cu", "2b", 0, 0.2508, 0.5], ["Cu", "4c", 0.1661, 0.502, 0.3288], ["Cu", "4c", 0.1717, 0.7517, 0.8412], ["In", "2a", 0, 0.501, 0], ["In", "2b", 0, 0.7516, 0.5], ["In", "4c", 0.1656, 1.0014, 0.3295], ["Ga", "4c", 0.1659, 0.2509, 0.8318], ["Se", "4c", 0.0745, 0.6287, 0.6802], ["Se", "4c", 0.0765, 0.8686, 0.1552], ["Se", "4c", 0.089, 0.3692, 0.1752], ["Se", "4c", 0.0968, 0.1321, 0.6652], ["Se", "4c", 0.2306, 0.3798, 0.4897], ["Se", "4c", 0.2326, 0.1303, -0.0034]], "relaxed_in": "r²SCAN", "starting_structure": "a calculated one from the Materials Project"}, "values": {"host_band_gap_eV": 0.95, "stable_charges": [0, -1], "transition_levels": [{"charges": "0/-1", "above_valence_band_eV": 0.04, "below_conduction_band_eV": 0.91, "kind": "shallow acceptor"}], "formation_energy_with_fermi_level_at_valence_band_top_eV": {"0": 0.68, "-1": 0.72}, "formation_energy_with_fermi_level_in_mid_gap_eV": 0.24, "growth_for_these_energies": {"favours_the_defect": "most", "chemical_potentials_from_elements_at_0_K_eV": {"Mg": -2.47, "In": -1.28}, "in_equilibrium_with": ["solid CuGaSe₂ from the Materials Project", "solid CuInSe₂ from the Materials Project", "solid MgSe from the Materials Project", "solid Cu₂GaSe₃ from OQMD"]}}, "ground_state": {"method": "r²SCAN", "program": "our DFT code", "energy_above_hull_meV_per_atom": 4, "magnetic_order": "none"}, "notes_on_the_results": {"notes": ["Charges from +1 to −1 were calculated, in a supercell of 72 atoms whose images lie 11.5 Å apart. There, at one mean-value k-point, away from Γ, VASP relaxed ten defect structures with PBEsol, and then, with r²SCAN, the best at each charge that the defect held. A relaxation stops, often at its first step in the second functional, once it is predicted to gain under 4 meV more in the first or 8 meV in the second, and that gain is counted. One that runs out of steps may have up to 50 meV left. The size correction (after Kumagai and Oba) uses a static permittivity of 11.7 to 12.3 by axis, from our DFT code's perturbation theory with r²SCAN. That functional gives this crystal a direct gap of only 0.20 eV, so the permittivity is a rough one, from a coarse k-mesh that avoids the points of high symmetry. Of three sites it is on the one that is lowest at a charge of −1, by 0.02 and 0.03 eV in PBEsol. Its other charges were started only there, and on another site its levels may differ.", "Aligned by the mean electrostatic potential, HSE06's valence-band top lies 0.58 eV below r²SCAN's, and its conduction-band bottom 0.17 eV above r²SCAN's, whose gap is 0.20 eV with the supercell's settings. Unless it is said below, a deep level stays put while those edges move, so its depth changes by that edge's shift.", "The level (0/−1) is shallow: no deeper state of its hole was found by a search that began in PBEsol, and a hydrogen-like model with a calculated band mass of 0.46 free-electron masses binds it by roughly 0.043 eV.", "At a charge of −1, it has 4 Se at 2.56 Å, where In had 4 Se at 2.62 Å.", "These energies put the crystal 4 meV per atom above its competing phases of other formulas, which is within the functional's error, so it is taken as level with them, which narrows the chemical potentials' range or fixes them.", "With the Fermi level less than 0.23 eV below the conduction-band bottom its energy is below zero, so it would form until it had pushed the Fermi level back."]}, "run_times": {"this_property": ["Our DFT code, r²SCAN single point (24 atoms, 18 k-points): 31 s on 4 vCPUs (AMD EPYC).", "Our DFT code, HSE06 single point, 2 runs (24 atoms, 30 k-points): 5.0 to 5.2 min each on 32 vCPUs (AMD EPYC).", "Our DFT code, HSE06 single point with band energies (24 atoms, 30 k-points, bands at 5 k-points): 8.4 min on 32 vCPUs (AMD EPYC).", "Our DFT code, r²SCAN single point with band energies (24 atoms, 45 k-points, bands at 4 k-points): 22 s on 16 vCPUs (AMD EPYC).", "Our DFT code, r²SCAN DFPT permittivity and Born charges with their ground state (24 atoms, 18 k-points): 20 min on 16 vCPUs (AMD EPYC).", "Our DFT code, r²SCAN DFPT Γ-point phonons with their ground state (24 atoms, 18 k-points): 3.8 min on 16 vCPUs (AMD EPYC).", "pydefect, finite-size charge corrections, 9 runs: 3 to 4 s each on 4 vCPUs (AMD EPYC), summing to 29 s.", "Its runs, timed or not, include those on the perfect crystal, and any on an element, but not those behind its hull of competing phases."]}}